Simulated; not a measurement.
{"formula": "Li4GdTcO6", "space_group": "C2", "property": "magnetic ground state among collinear orders", "method": {"name": "r²SCAN", "program": "dft", "known_error": "On compounds whose moments are Gd's in our tests, it told rightly whether a magnet has a net moment or is an antiferromagnet in 74 of 88, and gave a net moment to 14 of the 68 antiferromagnets. Its competing phases and elements may have used any of our builds. Put on one zero, their energies agreed within 0.13 meV per atom in nine of ten, but about one magnetic run in fifty ended in another state."}, "notes": ["The moments are spins alone, and a site's is that within a sphere whose radius is about 0.4 of its atom's shortest bond. That holds only a third to three quarters of a 4d or 5d ion's spin.", "A label such as O1 counts that element's sites, in the structure's order."], "caution": "Some of these results are doubtful; see the notes after them.", "values": {"magnetic_order": "antiferromagnetic", "kind_of_order_is_decided_in_this_method": false, "net_moment_μB_per_formula_unit": 0.0, "site_moments_μB": {"Gd": [6.81, -6.81], "Tc": [1.06, -1.06], "O1": [0.06, -0.06], "O2": [0.09, -0.09], "O3": [0.03, -0.03]}, "list_of_orders": [{"order": "the ground state's order (spins opposed in all of the Tc–Tc pairs at 5.15 Å, none at 5.32 Å, none at 5.58 Å and all of the Gd–Tc pairs at 3.14 Å)", "energy_meV_per_magnetic_atom": -27}, {"order": "Gd opposed to Tc (spins opposed in none of the Tc–Tc pairs at 5.15 Å, none at 5.32 Å, none at 5.58 Å and all of the Gd–Tc pairs at 3.14 Å)", "energy_meV_per_magnetic_atom": -27}, {"order": "spins opposed in all of the Tc–Tc pairs at 5.15 Å, none at 5.32 Å, all at 5.58 Å and all of the Gd–Tc pairs at 3.14 Å", "energy_meV_per_magnetic_atom": -23}, {"order": "parallel spins", "energy_meV_per_magnetic_atom": 0}]}, "structure": {"cell": {"a": 5.31, "b": 9.728, "c": 5.158, "beta": 107.11}, "sites": [["Li", "2a", 0, 0, 0], ["Li", "2a", 0, 0.3367, 0], ["Li", "2a", 0, 0.5941, 0], ["Li", "2b", 0, 0.1159, 0.5], ["Gd", "2b", 0, 0.7986, 0.5], ["Tc", "2b", 0, 0.4666, 0.5], ["O", "4c", 0.2055, 0.327, 0.7367], ["O", "4c", 0.2437, 0.471, 0.2607], ["O", "4c", 0.2157, 0.6121, 0.7261]], "relaxed_in": "r²SCAN", "starting_structure": "a calculated one from the Open Quantum Materials Database"}, "ground_state": {"method": "r²SCAN", "program": "dft", "energy_above_hull_meV_per_atom": 71}, "notes_on_the_results": {"notes": ["By their coarse meshes of k-points, the list's energies can be several meV off.", "The magnetic order is undecided, since the lowest states are too close to rank with confidence. One of them has a net moment of 5.0 μB per formula unit, and the values are for another. Tc spins are opposed in all of the Tc–Tc pairs at 5.16 Å and in none at 5.31 Å. Gd spins are opposed in all of the Gd–Gd pairs at 5.16 Å and in none at 5.31 Å.", "This is the lowest state found from 12 collinear starts. The list's distances and energies, per Gd or Tc atom, are from rougher runs with fewer k-points, on the structure relaxed from parallel spins. With the two compared states relaxed and with the full k-points, this state lies 30 meV per Gd or Tc atom below parallel spins. The gap depends on the order: in r²SCAN and on the same k-points, another state, with a net moment of 5.0 μB per formula unit, has a gap that is 0.21 eV narrower. The list leaves out further states, from −23 up.", "Without a U, the gap in r²SCAN of a compound with moments on an open d shell can be several times too narrow."]}}